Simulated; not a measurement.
{"formula": "CuAlTeSe", "space_group": "Cc", "property": "Bader charges", "method": {"name": "r²SCAN, with Bader's analysis of the density", "program": "our DFT code", "known_error": "In our tests on over 100 crystals, our DFT code's and VASP's mean charges of an element differed by 0.01 e in the median, and by about 0.3 e at most, in perchlorates, where our DFT code's match a calculation with all the electrons."}, "notes": ["A Bader charge is not an oxidation state: in a salt it's usually smaller, and in an alloy it also counts how the atoms share the space.", "Our own script averages the atoms' charges, and gives any maximum of the density on a bond between two like atoms of a non-metal or metalloid to those atoms.", "The values leave out spin–orbit coupling.", "The remaining notes are on the crystal's structure and ground state.", "r²SCAN puts Cu's and Ag's filled d levels too high, so such a compound's gap is typically 0.6 to 1.1 eV too narrow, and can close."], "structure": {"cell": {"a": 8.228, "b": 8.224, "c": 7.036, "beta": 125}, "sites": [["Cu", "4a", 0, 0.1374, 0], ["Al", "4a", 0.0245, 0.3869, 0.499], ["Te", "4a", 0.1355, 0.1218, 0.7498], ["Se", "4a", 0.1385, 0.3758, 0.2491]], "relaxed_in": "r²SCAN", "starting_structure": "a calculated one from the Open Quantum Materials Database"}, "values": {"mean_charges_e": {"Cu": 0.32, "Al": 2.09, "Te": -1.11, "Se": -1.31}, "mean_basin_volumes_Å3": {"Cu": 16.2, "Al": 7.5, "Te": 40.4, "Se": 33.4}}, "ground_state": {"method": "r²SCAN", "program": "our DFT code", "energy_above_hull_meV_per_atom": 16, "magnetic_order": "none"}, "run_times": {"this_property": ["Our DFT code, r²SCAN single point with Bader charges (8 atoms, 200 k-points): 19 s on 4 vCPUs (AMD EPYC)."]}}